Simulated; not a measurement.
{"formula": "Sc2Pt2Zn15", "space_group": "R-3m", "property": "optical response and colour of a metal", "method": {"name": "r²SCAN", "program": "dft", "known_error": "In our tests on 21 metals, its reflectance near 633 nm missed the measured one by 4 percentage points in the median, but by 19 to 28 in copper, TiN and AuAl₂, and in an earlier test by 38 in VN."}, "notes": ["The spectrum is that of independent particles, without local fields or spin–orbit coupling. The free electrons' damping isn't calculated, but taken as 0.1 eV. The transitions between bands are smeared by 0.1 eV, and their lifetimes, which would smooth peaks and dips, are left out.", "A reflectance is a flat surface's at normal incidence, and the colour is that of its mirror reflection in daylight. They and ε are means over polarisations. The film is free-standing and has that mean ε, and the sunlight is AM1.5G. The sphere is far smaller than the wavelength, and a value for a range is a mean over photon energy. The dip is the lowest clear local minimum from 390 to 750 nm, and its place is only rough.", "The lowest plasmon is taken as the first energy at which ε₁ rises through zero with an ε₂ under 2, or under 5 if that zero is sharp. The strongest peak of energy loss can lie far higher. Over 8 eV ε₁ often grazes zero, so the plasmon can be many eV wide, and another zero could have counted. Its energy hasn't been tested against measurement."], "structure": {"cell": {"a": 8.783, "c": 12.8}, "sites": [["Sc", "6c", 0, 0, 0.3332], ["Pt", "6c", 0, 0, 0.1142], ["Zn", "9d", 0.5, 0, 0.5], ["Zn", "18f", 0.2912, 0, 0], ["Zn", "18h", 0.1616, 0.8384, 0.4828]], "relaxed_in": "r²SCAN", "starting_structure": "a calculated one from the Alexandria database"}, "values": {"unscreened_plasma_energy_of_free_electrons_eV": 4.28, "least_unscreened_plasma_energy_over_polarisations_eV": 3.91, "polarisation_of_plasmon_and_onset": "along c", "lowest_plasmon_eV": 13.17, "interband_onset_eV": null, "reflectance_percent": {"450 nm": 49, "550 nm": 56, "633 nm": 60, "650 nm": 62}, "permittivity_at_633_nm": {"ε1": -6.5, "ε2": 15}, "dip_in_reflectance": {"wavelength_nm": 470, "reflectance_percent": 48}, "interband_ε2": {"0.5 eV": 118, "0.75 eV": 83, "1 eV": 47, "1.25 eV": 30, "1.5 eV": 22, "2 eV": 15, "3 eV": 17, "5 eV": 6.2}, "plasmonic_quality_−ε1/ε2_at_633_nm": 0.42, "colour_CIELAB": {"L*": 79, "a*": 1, "b*": 6, "C*": 7}, "sunlight_absorbed_by_an_opaque_piece_percent": 33, "daylight_through_a_10_nm_film_percent": 28, "width_of_hyperbolic_range_eV": 0.0, "absorption_of_a_small_sphere_in_water_um2_per_um3": {"400 to 700 nm": 16, "700 to 1350 nm": 4.0}, "mean_interband_ε2_from_800_to_2500_nm": 55}, "ground_state": {"method": "r²SCAN", "program": "dft", "energy_above_hull_meV_per_atom": 43, "magnetic_order": "none"}, "notes_on_the_results": {"notes": ["The free electrons' plasma energy is 4.28 eV (3.9 across c and 4.9 along c). The plasmon is given for light polarised along c, where the crystal conducts best. That polarisation's ε₁ first rises through zero at 2.77 eV, but with an ε₂ of 13 that is too damped to count as a plasmon. The lowest zero that is sharp, or has little loss, is the plasmon at 13.17 eV.", "Up to 8 eV, the mean ε₂ of the transitions between bands has a local peak of 18 at 3.3 eV. For light polarised along c, the ε₂ of the transitions between bands is already over 1 at 0.3 eV, the lowest energy that is looked at, so no onset is given. A clear window, in which it stays under 1 just above the plasmon, is looked for only where the plasmon lies under 5 eV.", "At 633 nm, depending on the polarisation, it reflects 57% across c and 65% along c, a contrast of 7 points by the unrounded values.", "The absorption of a small sphere of it in water has no strong, clear peak between 0.5 and 5 eV, but rises to 80 μm² per μm³ by 5 eV. The sphere's plasmon needs ε₁ near −3.5 and a small ε₂.", "From 2.51 eV to 2.77 eV, ε₁ is negative for one polarisation and positive for another, and that is the widest of several such stretches. But to count as hyperbolic it has to be larger in size than ε₂ in both, and no such range is 0.05 eV wide. Within that stretch it comes nearest at 2.65 eV, where ε is 1.7 + 16i across c and −1.4 + 12i along c."]}, "run_times": {"this_property": ["r²SCAN single point with independent-particle optics (19 atoms, 200 k-points, 228 bands, k·p interpolation between the k-points): 3.8 min on 4 vCPUs (Intel Xeon)."]}}